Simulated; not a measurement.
{"formula": "CsSrGaS3", "space_group": "Cmcm", "property": "relaxed structure and formation energy", "method": {"name": "r²SCAN+rVV10", "program": "dft"}, "notes": ["A learned potential took the relaxation's first steps, and DFT finished it. No distortion of lower symmetry was looked for, except any that an order of spins or orbitals brings, so the crystal may be unstable against one.", "The hull is built from a list of measured and predicted phases of these elements, in the same method. Most of those were relaxed by a learned potential and then loosely by DFT, which in a few left the potential's cell as it was.", "A label such as S1 counts that element's sites, in the structure's order.", "The formation energy is relative to bcc Cs, fcc Sr (ferromagnetic in r²SCAN+rVV10, unlike the real metal; the moments lower that metal by about 8 meV per Sr atom), α-Ga and orthorhombic S₈.", "Our list of phases has no other structure of this formula, so none was compared.", "The gap in r²SCAN+rVV10 is typically 20 to 30% too narrow, by our tests."], "structure": {"cell": {"a": 4.076, "b": 15.369, "c": 11.512}, "sites": [["Cs", "4c", 0, 0.2667, 0.25], ["Sr", "4a", 0, 0, 0], ["Ga", "4c", 0, 0.55, 0.25], ["S", "4c", 0, 0.9574, 0.25], ["S", "8f", 0, 0.3765, 0.5838]], "relaxed_in": "r²SCAN+rVV10", "before_relaxation": {"source": "a calculated one from the Open Quantum Materials Database", "space_group": "Cmcm", "cell": {"a": 4.127, "b": 15.704, "c": 11.714}, "sites": [["Cs", "4c", 0, 0.262, 0.25], ["Sr", "4a", 0, 0, 0], ["Ga", "4c", 0, 0.5468, 0.25], ["S", "4c", 0, 0.9558, 0.25], ["S", "8f", 0, 0.3803, 0.5859]]}}, "values": {"formation_energy_eV_per_atom": -1.603, "energy_above_hull_meV_per_atom": 82, "cohesive_energy_eV_per_atom": 4.1, "band_gap_eV": 2.12, "gap_is_direct": true, "least_direct_gap_eV": 2.12, "density_g_per_cm3": 3.56, "volume_Å3_per_atom": 30.05, "magnetic_order": "none", "dimensions_of_bonding": 3, "is_polar": false, "nearest_neighbours_Å": {"Ga–S": 2.22, "Sr–S": 2.95, "Cs–S": 3.56}, "neighbours": {"Cs": "8 S (4 at 3.56, 2 at 3.57 and 2 at 4.20 Å), 2 Ga at 3.91 Å and 2 Cs at 4.08 Å [1 more S at 4.75 Å]", "Sr": "6 S at 2.95 Å [SrS₆ octahedron, angles 80 to 100°]", "Ga": "4 S (2 at 2.22 and 2 at 2.49 Å) [GaS₄, with angles of 107, 110 and 119°]", "S1": "2 Ga at 2.49 Å (110° apart), 2 Sr at 2.95 Å and 2 Cs at 3.57 Å", "S2": "1 Ga at 2.22 Å, 2 Sr at 2.95 Å and 3 Cs (2 at 3.56 and 1 at 4.20 Å)"}, "shortest_distances_of_other_pairs_Å": {"Sr–Ga": 3.61}, "lowest_mixture_of_other_formulas": [{"formula": "CsGaS2", "space_group": "C2/c", "share_of_atoms": 0.667, "formation_energy_eV_per_atom": -1.284, "structure_is_from": "OQMD"}, {"formula": "SrS", "space_group": "Fm-3m", "share_of_atoms": 0.333, "formation_energy_eV_per_atom": -2.489, "structure_is_from": "the Materials Project"}], "energy_above_that_mixture_meV_per_atom": 82}, "notes_on_the_results": {"notes": ["Through its 6 S, Sr shares edges with 2 Sr and 4 Ga, and corners with 2 Sr (Sr–S–Sr 154°). Through its 4 S, Ga shares edges with 4 Sr, and corners with 2 Ga (Ga–S–Ga 110°). That count leaves out Cs.", "No moments survive from a start with parallel spins.", "The band gap is direct, at Γ."], "on_the_method": {"known_error": "On compounds with a large volume per atom in our tests, it missed measured formation enthalpies by 0.06 eV per atom and volumes by 1.7% on average. Its competing phases and elements may have used any of our builds. Put on one zero, their energies agreed within 0.13 meV per atom in nine of ten, but about one magnetic run in fifty ended in another state."}}, "run_times": {"relaxation_and_ground_state": ["The learned potential PET-MAD, first guess at the structure, which DFT may not use (12 atoms): 10 s on 4 vCPUs (Intel Xeon).", "r²SCAN+rVV10 single point, 2 runs (12 atoms): 12 s (120 k-points) and 14 s (24 k-points, spin-polarised) on 4 vCPUs (Intel Xeon).", "r²SCAN+rVV10 relaxation (12 atoms, 24 k-points, 6 steps): 18 s on 4 vCPUs (Intel Xeon).", "r²SCAN+rVV10 single point with band energies (12 atoms, 24 k-points, bands at 56 k-points): 6 s on 16 vCPUs (Intel Xeon).", "r²SCAN+rVV10 single point with band energies (12 atoms, 24 k-points, bands at 4 k-points): 7 s on 4 vCPUs (Intel Xeon).", "Together these used 5.7 vCPU-minutes."]}}